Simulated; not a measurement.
{"material": "amorphous SiO₂/largely crystalline HfO₂ with an oxide layer of 75% Ho and 25% Ce", "family": "dipole layers between amorphous silica and largely crystalline hafnia", "design": {"dopant": "Ho", "codopant": "Ce", "share": 25}, "added_cations_1e14_per_cm2": {"Ce": 1.81, "Ho": 5.44}, "method": "Learned potentials made this structure. NEP89 quenched the two films, and PET-MAD relaxed them, and then, with every mass set to 25 u, melted the middle of the stack at 5000 K, held it at 3200 K for 4.5 ps, cooled it to 1400 K in 9 ps and then to 100 K, and relaxed it. r²SCAN in our DFT code at 500 eV (PAW, Γ point, dipole correction) then relaxed it for up to 12 steps, towards 0.12 eV/Å. Atoms tagged 0 stayed where the potentials put them, and those tagged 2 moved as one body. The undoped stacks' and crystalline oxides' values were calculated beforehand in our DFT code, with the same PAW files. A threshold shift is the vacuum step of a blank, which is the same stack with a layer of HfO₂, less this stack's. The learned potential is poor for open 4f shells, so it melted Y in place of Ho, and only the DFT relaxation tells the two apart. There Ho is trivalent, with its 4f electrons held in the core, so their levels are left out of the gap.", "check_against_measurements": "This method missed its check: for six elements, differences between mean shifts were 0.32 V off, where 0.25 was allowed and predicting no change gives 0.44. That supports a large change's direction, and not its size. The other quantities are unchecked. No measured shift was compared for Ce. No measured shift was compared for Ho.", "limits": "There is no silicon channel, gate metal or fixed charge, and the layer was put at the interface by hand. The potentials have no explicit long-range electrostatics. PET-MAD's energies favour large dipoles more than r²SCAN's do, so it probably exaggerates differences between layers. The slab's free faces can set its gap. The melt's height is fixed by an assumed volume for each oxide, which the added thickness mostly repeats.", "note": "This is one small glass. Its step scatters from glass to glass by 0.6 to 1.2 V, depending on the layer, so only the mean of many is a prediction. A state's shares are as our DFT code divides it among the atoms, and another division would give other shares.", "caution": "Some of these results are doubtful; see the notes after them.", "zero_of_the_shifts": "The blank only adds HfO₂ to HfO₂, which should shift nothing, yet its vacuum step lies 0.26 ± 0.05 V from that of the stack with no layer, for an unknown cause. So the zero of these shifts is unsure by about that much, and those from the blank were mostly more negative than the measured ones.", "threshold_shift_of_all_cells_V": {"mean": -0.411, "standard_error": 0.067, "cells": 126, "mean_from_the_stack_with_no_layer": -0.133}, "r2SCAN": {"vacuum_step_hafnia_less_silica_eV": -2.126, "slab_gap_eV": 2.125, "highest_filled_state_shares": {"O": 0.93, "Si": 0.01, "Hf": 0.03, "Ho": 0.01, "Ce": 0.02}, "lowest_empty_state_shares": {"O": 0.05, "Si": 0.0, "Hf": 0.0, "Ho": 0.01, "Ce": 0.94}, "threshold_shift_V": 1.359, "largest_force_left_eV_per_angstrom": 0.117, "dopants": {"Ce": {"effective_coordination_number": 5.03, "oxygen_bond_angstrom": 2.235, "share_of_its_oxygens_on_Si": 0.36, "share_of_its_oxygens_on_Hf": 0.27}, "Ho": {"effective_coordination_number": 5.19, "oxygen_bond_angstrom": 2.254, "share_of_its_oxygens_on_Si": 0.27, "share_of_its_oxygens_on_Hf": 0.5}}, "Si_O_Si_bridges": 45, "oxygens_on_one_Si": 6, "O_O_bonds": 0}, "structure_from_the_learned_potentials": {"cell_angstrom": [10.5, 10.5, 29.0], "elements": "O Si Si O O Si Si O O Si O O O O O O Si Si O O O O O Si O O O O O Si O O Si Si Si O O O O O Si O Si O O Si O Si O O O O O O Si Si Si O Si O Si O O O O O Si Si Si O O O O O Hf O O O O O Hf O Hf O Hf O O O O Hf O O O O O Hf O Hf Hf O Hf O O Hf Hf O O O O Hf O O Hf O O Hf Hf O Hf Hf O Hf Hf O O O Hf O O O O Hf O Hf O O Hf Hf O O O O O O O O Ho Ho Ho O O O O O Ho Ho O O O O O Ce O Ce Ho", "tags": "100010010110110111110011000011111010011100101100100110011100101100100111222212212121221211222221122221211212112212211212111111212112211222111111111111111111111111111", "positions_angstrom": [[1.066, 3.992, 10.35], [0.858, 0.258, 6.389], [0.683, 7.931, 6.041], [0.767, 7.976, 7.671], [10.044, 5.435, 14.087], [5.648, 7.048, 6.296], [1.409, 3.101, 6.454], [4.351, 5.91, 12.131], [6.904, 7.275, 5.243], [3.156, 0.922, 11.631], [0.092, 8.593, 11.868], [8.52, 2.298, 7.916], [7.674, 1.972, 13.071], [4.188, 10.438, 10.84], [2.857, 6.079, 7.761], [1.843, 10.446, 12.039], [2.792, 6.324, 11.909], [7.593, 1.026, 11.783], [8.333, 7.988, 10.85], [1.933, 8.869, 9.957], [10.346, 3.455, 6.196], [1.143, 9.414, 5.507], [3.449, 1.468, 13.105], [9.4, 9.192, 10.937], [4.306, 6.373, 5.64], [8.108, 4.556, 6.695], [7.948, 8.412, 7.328], [8.141, 2.042, 5.443], [6.456, 10.377, 11.956], [7.885, 2.776, 9.333], [0.68, 1.708, 16.374], [2.443, 6.287, 10.334], [5.445, 6.55, 11.101], [8.178, 8.204, 5.707], [5.587, 9.631, 10.816], [1.36, 10.481, 7.912], [1.685, 6.778, 5.513], [2.611, 1.893, 10.444], [6.262, 9.54, 9.319], [2.554, 7.87, 12.386], [8.206, 0.493, 5.997], [6.148, 6.028, 7.444], [1.096, 5.02, 14.07], [6.993, 0.261, 7.092], [10.124, 3.253, 12.459], [1.639, 8.911, 11.556], [1.627, 2.932, 8.041], [8.802, 3.104, 6.52], [9.966, 9.472, 9.446], [5.395, 8.51, 7.025], [6.852, 3.969, 8.946], [9.602, 5.634, 11.23], [4.893, 6.294, 9.595], [9.749, 0.4, 6.511], [2.838, 5.842, 6.167], [2.182, 3.163, 9.551], [8.33, 6.386, 10.58], [6.917, 5.917, 11.262], [6.639, 9.308, 7.76], [1.596, 1.596, 5.821], [10.145, 4.09, 11.097], [2.412, 4.269, 5.881], [5.397, 8.133, 11.357], [7.213, 1.711, 10.331], [9.667, 7.594, 5.518], [8.064, 9.692, 5.002], [3.445, 5.692, 9.208], [0.899, 9.18, 8.762], [7.376, 5.182, 8.012], [8.307, 6.102, 8.974], [9.127, 3.393, 10.09], [3.504, 4.087, 9.367], [4.62, 6.542, 22.187], [4.29, 8.292, 23.998], [3.142, 10.042, 23.572], [7.099, 4.792, 23.951], [8.628, 4.802, 20.068], [9.543, 8.295, 23.995], [7.142, 10.046, 21.992], [3.044, 0.958, 19.458], [0.478, 1.292, 22.465], [6.117, 6.514, 18.236], [5.735, 4.792, 22.473], [8.431, 8.306, 19.869], [3.145, 3.042, 23.569], [1.847, 4.798, 23.948], [3.653, 6.124, 18.967], [7.148, 6.536, 21.99], [8.462, 1.077, 19.729], [7.27, 9.986, 19.734], [4.618, 3.042, 22.178], [4.616, 10.045, 22.187], [9.869, 6.546, 22.182], [1.845, 1.292, 23.938], [9.542, 4.798, 23.998], [1.668, 10.047, 19.875], [3.078, 8.537, 19.694], [8.398, 6.543, 23.575], [5.733, 1.294, 22.476], [9.54, 1.288, 23.993], [8.396, 3.043, 23.58], [8.918, 0.091, 11.548], [1.892, 3.046, 21.985], [2.069, 2.855, 19.94], [5.025, 4.724, 18.367], [7.148, 3.043, 21.993], [0.721, 1.348, 20.356], [9.868, 3.046, 22.189], [1.344, 3.544, 18.297], [9.702, 1.225, 17.667], [9.862, 10.042, 22.177], [7.101, 8.292, 23.943], [10.131, 4.81, 18.492], [1.892, 10.04, 21.984], [1.897, 6.542, 21.985], [7.617, 2.964, 19.86], [7.442, 6.456, 19.839], [4.287, 1.297, 23.997], [4.728, 8.024, 18.635], [3.144, 6.541, 23.573], [0.943, 6.785, 18.19], [4.795, 1.435, 18.662], [1.978, 6.712, 19.891], [5.943, 8.202, 20.337], [1.975, 5.748, 15.255], [4.256, 1.418, 16.712], [0.483, 4.796, 22.47], [3.917, 3.278, 19.299], [1.849, 8.294, 23.942], [0.997, 4.868, 20.322], [0.592, 8.269, 20.322], [8.396, 10.042, 23.574], [7.098, 1.297, 23.952], [9.79, 8.307, 18.275], [10.204, 4.658, 16.558], [4.289, 4.788, 23.992], [0.482, 8.296, 22.467], [5.73, 8.294, 22.473], [6.329, 2.921, 18.184], [6.002, 1.305, 20.335], [6.092, 4.758, 20.26], [8.481, 9.856, 17.764], [0.552, 9.992, 18.235], [3.862, 8.26, 16.856], [8.786, 6.438, 18.114], [6.279, 0.337, 15.145], [2.19, 3.643, 16.365], [6.236, 2.507, 15.816], [1.772, 7.762, 16.085], [8.329, 1.621, 16.256], [10.067, 8.084, 16.242], [7.533, 7.974, 15.09], [4.432, 4.161, 16.581], [5.608, 9.981, 18.401], [8.73, 6.136, 15.686], [1.421, 0.902, 14.236], [7.625, 4.129, 15.186], [9.2, 3.011, 18.497], [2.315, 9.634, 15.048], [1.8, 5.34, 12.66], [9.798, 0.514, 14.244], [8.239, 9.835, 15.176], [1.314, 3.407, 14.4], [9.268, 2.94, 14.412], [4.376, 10.02, 15.649]]}, "structure_after_r2SCAN": {"cell_angstrom": [10.5, 10.5, 29.0], "elements": "O Si Si O O Si Si O O Si O O O O O O Si Si O O O O O Si O O O O O Si O O Si Si Si O O O O O Si O Si O O Si O Si O O O O O O Si Si Si O Si O Si O O O O O Si Si Si O O O O O Hf O O O O O Hf O Hf O Hf O O O O Hf O O O O O Hf O Hf Hf O Hf O O Hf Hf O O O O Hf O O Hf O O Hf Hf O Hf Hf O Hf Hf O O O Hf O O O O Hf O Hf O O Hf Hf O O O O O O O O Ho Ho Ho O O O O O Ho Ho O O O O O Ce O Ce Ho", "tags": "100010010110110111110011000011111010011100101100100110011100101100100111222212212121221211222221122221211212112212211212111111212112211222111111111111111111111111111", "positions_angstrom": [[1.132, 4.065, 10.315], [0.858, 0.258, 6.389], [0.683, 7.931, 6.041], [0.767, 7.976, 7.671], [10.49, 5.439, 14.096], [5.648, 7.048, 6.296], [1.409, 3.101, 6.454], [4.476, 5.964, 12.151], [6.904, 7.275, 5.243], [3.214, 0.915, 11.525], [0.115, 8.619, 11.894], [8.52, 2.298, 7.916], [7.716, 1.897, 13.238], [4.222, 10.46, 10.679], [2.857, 6.079, 7.761], [1.983, 10.376, 12.029], [2.904, 6.276, 11.896], [7.616, 1.049, 11.876], [8.365, 8.024, 10.828], [1.93, 8.817, 9.953], [10.346, 3.455, 6.196], [1.143, 9.414, 5.507], [3.588, 1.489, 12.965], [9.427, 9.221, 10.958], [4.306, 6.373, 5.64], [8.108, 4.556, 6.695], [7.948, 8.412, 7.328], [8.141, 2.042, 5.443], [6.418, 10.456, 11.936], [7.938, 2.823, 9.341], [1.265, 1.509, 16.344], [2.535, 6.291, 10.334], [5.522, 6.592, 11.083], [8.178, 8.204, 5.707], [5.62, 9.668, 10.779], [1.36, 10.481, 7.912], [1.685, 6.778, 5.513], [2.568, 1.878, 10.393], [6.34, 9.552, 9.323], [2.518, 7.778, 12.421], [8.206, 0.493, 5.997], [6.148, 6.028, 7.444], [1.478, 4.85, 14.075], [6.993, 0.261, 7.092], [10.155, 3.311, 12.376], [1.67, 8.858, 11.553], [1.627, 2.932, 8.041], [8.802, 3.104, 6.52], [9.994, 9.54, 9.481], [5.395, 8.51, 7.025], [6.852, 3.969, 8.946], [9.684, 5.722, 11.193], [4.95, 6.303, 9.591], [9.749, 0.4, 6.511], [2.838, 5.842, 6.167], [2.208, 3.183, 9.525], [8.381, 6.425, 10.547], [6.989, 5.952, 11.258], [6.639, 9.308, 7.76], [1.596, 1.596, 5.821], [10.204, 4.171, 11.036], [2.412, 4.269, 5.881], [5.439, 8.177, 11.346], [7.353, 1.808, 10.442], [9.667, 7.594, 5.518], [8.064, 9.692, 5.002], [3.504, 5.688, 9.187], [0.899, 9.18, 8.762], [7.376, 5.182, 8.012], [8.314, 6.12, 8.952], [9.196, 3.538, 9.977], [3.555, 4.079, 9.346], [5.177, 6.374, 21.897], [4.847, 8.124, 23.708], [3.699, 9.874, 23.282], [7.656, 4.624, 23.662], [9.145, 4.67, 19.746], [10.1, 8.127, 23.705], [7.699, 9.878, 21.702], [3.524, 0.815, 19.118], [1.035, 1.124, 22.176], [6.633, 6.344, 17.949], [6.292, 4.623, 22.184], [8.945, 8.153, 19.642], [3.702, 2.874, 23.28], [2.404, 4.63, 23.658], [4.188, 5.945, 18.751], [7.705, 6.368, 21.7], [8.951, 0.882, 19.473], [7.748, 9.806, 19.415], [5.175, 2.874, 21.889], [5.173, 9.877, 21.898], [10.426, 6.378, 21.892], [2.402, 1.124, 23.648], [10.1, 4.63, 23.708], [2.207, 9.89, 19.602], [3.586, 8.356, 19.448], [8.955, 6.374, 23.285], [6.29, 1.126, 22.187], [10.098, 1.12, 23.704], [8.953, 2.875, 23.29], [8.908, 0.061, 11.663], [2.449, 2.878, 21.696], [2.512, 2.752, 19.591], [5.57, 4.552, 18.126], [7.705, 2.875, 21.704], [1.248, 1.19, 20.068], [10.425, 2.878, 21.9], [2.01, 3.662, 17.914], [10.198, 1.037, 17.512], [10.419, 9.874, 21.887], [7.658, 8.124, 23.654], [10.634, 4.682, 18.164], [2.449, 9.871, 21.695], [2.454, 6.374, 21.696], [8.184, 2.806, 19.602], [7.957, 6.313, 19.556], [4.844, 1.129, 23.708], [5.204, 7.817, 18.373], [3.702, 6.373, 23.283], [1.42, 6.615, 17.908], [5.297, 1.307, 18.407], [2.485, 6.533, 19.6], [6.459, 8.052, 20.042], [2.471, 5.462, 15.224], [4.626, 1.362, 16.457], [1.04, 4.628, 22.181], [4.416, 3.12, 19.058], [2.406, 8.126, 23.652], [1.509, 4.682, 20.063], [1.12, 8.094, 20.046], [8.953, 9.874, 23.284], [7.656, 1.128, 23.663], [10.293, 8.149, 18.04], [10.287, 4.331, 16.341], [4.846, 4.62, 23.703], [1.039, 8.128, 22.177], [6.288, 8.126, 22.184], [6.861, 2.769, 17.966], [6.502, 1.098, 20.052], [6.627, 4.603, 19.997], [8.927, 9.67, 17.544], [1.034, 9.814, 18.007], [4.262, 8.01, 16.646], [9.269, 6.326, 17.851], [6.7, 0.151, 15.076], [2.961, 3.274, 16.093], [6.685, 2.372, 15.485], [2.202, 7.57, 15.808], [8.778, 1.541, 16.174], [10.527, 7.962, 16.013], [7.904, 7.866, 14.918], [5.066, 3.989, 16.314], [6.012, 9.817, 18.058], [9.006, 6.041, 15.524], [1.822, 0.748, 14.237], [7.965, 4.093, 15.017], [9.961, 2.782, 18.489], [2.803, 9.492, 14.93], [2.086, 5.142, 12.621], [10.219, 0.499, 14.172], [8.656, 9.713, 15.02], [1.604, 3.227, 14.338], [9.654, 2.878, 14.407], [4.826, 9.841, 15.616]]}, "notes_on_the_results": {"known_limit": "Where our DFT code holds a lanthanide's 4f shell in the core, it uses pslibrary's PAW files with an added f projector. That projector was set by agreement with VASP, so a repeat in VASP isn't wholly independent. "}, "run_times": ["melt and quench of 2 cells with the learned potential PET-MAD, 64 runs (165 atoms): 2,097 to 5,542 s each on 4 vCPUs (AMD EPYC, Intel Xeon).", "r²SCAN relaxation in our DFT code, 128 runs (165 atoms): 341 to 6,477 s each on 16 vCPUs (AMD EPYC, Intel Xeon).", "HSE06 single point in our DFT code, 4 runs (165 atoms): 601 to 777 s each on 16 vCPUs (AMD EPYC)."]}